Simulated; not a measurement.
{"formula": "CaAg2GaF8", "space_group": "P2/m", "property": "Bader charges", "method": {"name": "r²SCAN, with Bader's analysis of the density", "program": "our DFT code", "known_error": "In our tests on over 100 crystals, our DFT code's and VASP's mean charges of an element differed by 0.01 e in the median, and by about 0.3 e at most, in perchlorates, where our DFT code's match a calculation with all the electrons."}, "notes": ["Sites are numbered by element in the order of the structure's list, and are given only where an element's atoms differ by 0.05 e or more.", "A Bader charge is not an oxidation state: in a salt it's usually smaller, and in an alloy it also counts how the atoms share the space.", "Our own script averages the atoms' charges, and gives any maximum of the density on a bond between two like atoms of a non-metal or metalloid to those atoms.", "The remaining notes are on the crystal's structure and ground state.", "r²SCAN can choose the wrong magnetic order, or give one to a crystal that really has none."], "caution": "The crystal's structure or ground state is in some doubt; see the notes after the results.", "structure": {"cell": {"a": 4.952, "b": 6.7, "c": 5.233, "beta": 94.07}, "sites": [["Ag", "2i", 0, 0.2645, 0], ["Ca", "1g", 0.5, 0, 0.5], ["Ga", "1h", 0.5, 0.5, 0.5], ["F", "2m", 0.1347, 0, 0.2265], ["F", "2n", 0.1801, 0.5, 0.2725], ["F", "4o", 0.3631, 0.2888, 0.6954]], "relaxed_in": "r²SCAN", "starting_structure": "a calculated one from the Alexandria database"}, "values": {"mean_charges_e": {"Ag": 1.07, "Ca": 1.7, "Ga": 2.2, "F": -0.75}, "charges_of_unlike_sites_e": {"F1": -0.72, "F2": -0.73, "F3": -0.79}, "mean_basin_volumes_Å3": {"Ag": 17.2, "Ca": 12.5, "Ga": 6.6, "F": 14.8}}, "ground_state": {"method": "r²SCAN", "program": "our DFT code", "energy_above_hull_meV_per_atom": 55, "magnetic_order": "ferromagnetic", "kind_of_order_is_decided_in_this_method": false}, "notes_on_the_results": {"notes": ["The remaining notes are on the crystal's structure and ground state.", "The magnetic order is undecided, since the lowest states are too close to rank with confidence.", "Without a U, the gap in r²SCAN of a compound with moments on an open d shell can be several times too narrow."]}, "run_times": {"this_property": ["Our DFT code, r²SCAN single point with Bader charges (12 atoms, 256 k-points, spin-polarised): 23 s on 16 vCPUs (AMD EPYC)."]}}